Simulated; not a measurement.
{"formula": "YAuSn", "space_group": "F-43m", "property": "relaxed structure and formation energy", "method": {"name": "r²SCAN", "program": "our DFT code", "known_error": "On alloys and other crystals with few anions or none in our tests, it missed measured formation enthalpies by 0.05 eV per atom and volumes by 1.5% on average. Its competing phases and elements may have used any of our builds. Put on one zero, their energies agreed within 0.13 meV per atom in nine of ten, but about one magnetic run in fifty ended in another state."}, "notes": ["A learned potential took the relaxation's first steps, and DFT finished it. No distortion of lower symmetry was looked for, except any that an order of spins or orbitals brings, so the crystal may be unstable against one.", "The values with spin–orbit coupling rest on a further run, with no atom moved. All the others leave it out. In our tests on six compounds, our DFT code and VASP differed by 0.01 eV per atom on average in the coupling's effect on the formation energy. The states at the Fermi level that it has with the coupling are averaged over about 0.1 eV.", "The hull is built from a list of measured and predicted phases of these elements, in the same method. Most of those were relaxed by a learned potential and then loosely by DFT, which in a few left the potential's cell as it was.", "In our tests the cohesive energies of 22 transition metals missed by 0.4 eV per atom on average, and a compound carries its elements' errors in proportion.", "The formation energy is relative to hcp Y (ferromagnetic in r²SCAN, unlike the real metal; the moments lower that metal by about 40 meV per Y atom), fcc Au and grey Sn.", "In an intermetallic compound, boride, carbide or silicide of a transition metal, the gap in r²SCAN can be too wide as well as too narrow.", "With spin–orbit coupling a gap in r²SCAN is usually too narrow, so it needn't be nearer the real one than the gap without."], "caution": "Some of these results are doubtful; see the notes after them.", "values": {"formation_energy_eV_per_atom": -0.963, "energy_above_hull_meV_per_atom": 0, "cohesive_energy_eV_per_atom": 4.56, "band_gap_eV": 0.13, "gap_is_direct": false, "least_direct_gap_eV": 1.09, "density_g_per_cm3": 8.95, "volume_Å3_per_atom": 25.04, "magnetic_order": "none", "formation_energy_with_spin_orbit_eV_per_atom": -0.989, "band_gap_with_spin_orbit_eV": 0.0, "states_at_fermi_level_with_spin_orbit_per_eV_per_atom": 0.03, "dimensions_of_bonding": 3, "is_polar": false, "nearest_neighbours_Å": {"Au–Sn": 2.9, "Y–Au": 2.9}, "neighbours": {"Y": "4 Au at 2.90 Å and 6 Sn at 3.35 Å", "Au": "4 Sn at 2.90 Å and 4 Y at 2.90 Å", "Sn": "4 Au at 2.90 Å and 6 Y at 3.35 Å"}, "lowest_mixture_of_other_formulas": [{"formula": "Y3Au4Sn4", "space_group": "Immm", "share_of_atoms": 0.458, "formation_energy_eV_per_atom": -0.705, "structure_is_by_analogy": true}, {"formula": "Y2Au2Sn", "space_group": "P4_2/mnm", "share_of_atoms": 0.417, "formation_energy_eV_per_atom": -0.921, "structure_is_from": "the Materials Project"}, {"formula": "YSn2", "space_group": "Cmcm", "share_of_atoms": 0.125, "formation_energy_eV_per_atom": -0.639, "structure_is_from": "the Materials Project"}], "energy_above_that_mixture_meV_per_atom": -176}, "measured": ["Measured on YSnAu (P63mc): volume 22.87 Å³/atom (diffraction)."], "structure": {"cell": {"a": 6.697}, "sites": [["Y", "4a", 0, 0, 0], ["Au", "4c", 0.25, 0.25, 0.25], ["Sn", "4b", 0.5, 0.5, 0.5]], "relaxed_in": "r²SCAN", "before_relaxation": {"source": "a calculated one from the Alexandria database", "space_group": "F-43m", "cell": {"a": 6.74}, "sites": [["Y", "4a", 0, 0, 0], ["Au", "4c", 0.25, 0.25, 0.25], ["Sn", "4b", 0.5, 0.5, 0.5]]}}, "notes_on_the_results": {"notes": ["With a gap as narrow as this crystal's, r²SCAN can put the wrong valley lowest, as it does in Ge.", "Another structure of this formula, a measured one (COD 1510305) in space group P6_3mc, lies 51 meV per atom above the crystal.", "The relaxed crystal is itself among the listed phases, one built by analogy with a form of HoAuSn.", "No moments survive from a start with parallel spins.", "The band gap is indirect, from Γ to X. The least direct gap lies at Γ.", "With spin–orbit coupling it has no gap, as the valence and conduction bands overlap by at least 0.04 eV."]}, "run_times": {"relaxation_and_ground_state": ["The learned potential PET-MAD, first guess at the structure, which DFT may not use (3 atoms): 14 s on 4 vCPUs (AMD EPYC).", "Our DFT code, r²SCAN single point, 5 runs (3 atoms): from 3 s (6×6×6 k-mesh) to 5 s (6×6×6 k-mesh, light settings) on 4 vCPUs (AMD EPYC), summing to 22 s.", "Our DFT code, r²SCAN relaxation (3 atoms, 6×6×6 k-mesh, 4 steps): 7 s on 4 vCPUs (AMD EPYC).", "Our DFT code, r²SCAN single point with band energies, 2 runs (3 atoms, 7×7×7 k-mesh): 5 s (bands at 11 k-points) and 7 s (bands at 68 k-points) on 4 vCPUs (AMD EPYC).", "Our DFT code, r²SCAN+SOC single point with band energies (3 atoms, 6×6×6 k-mesh, bands at 9 k-points): 6 s on 4 vCPUs (AMD EPYC).", "Our DFT code, r²SCAN+SOC single point with density of states (3 atoms, 12×12×12 k-mesh): 9 s on 16 vCPUs (AMD EPYC).", "Together these used 6.5 vCPU-minutes."]}}